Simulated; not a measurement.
{"formula": "RbC4N5", "space_group": "P2_1/c", "property": "elastic stiffness", "method": {"name": "r²SCAN, from the stresses under strains of about 1% with the atoms relaxed, at 0 K", "program": "dft", "known_error": "In our tests of r²SCAN on semiconductors and insulators without moments, the bulk modulus was typically 6% from the measured one (167 crystals), and the shear modulus 4%, mostly too high (57)."}, "notes": ["The constants are the independent ones, in Voigt's notation, with x along a and y in the plane of a and b.", "The first three moduli are a polycrystal's, as Hill's means of Reuss's and Voigt's bounds, and they give the sound speeds and the Debye temperature. The hydrostatic bulk modulus is a single crystal's, in the limit of zero pressure. The minimum conductivity is Cahill's estimate of what vibrations alone would carry in the same solid fully disordered, at high temperature, and isn't the crystal's.", "An elastically stable crystal can still have unstable vibrations.", "The remaining notes are on the crystal's structure and ground state.", "The gap in r²SCAN is typically 20 to 30% too narrow, by our tests."], "caution": "Some of these results are doubtful; see the notes after them.", "values": {"bulk_modulus_GPa": 13.0, "shear_modulus_GPa": 5.7, "young_modulus_GPa": 15.0, "poisson_ratio": 0.31, "elastically_stable": true, "elastic_constants_GPa": {"C11": 25.9, "C12": 7.5, "C13": 12.3, "C22": 46.2, "C23": 7.5, "C33": 13.6, "C44": 3.4, "C55": 8.6, "C66": 4.1, "C15": 8.4, "C25": 1.7, "C35": 4.0, "C46": 0.6}, "density_g_per_cm3": 1.96, "hydrostatic_bulk_modulus_GPa": 10.4, "bulk_modulus_bounds_GPa": [10.4, 15.6], "shear_modulus_bounds_GPa": [4.4, 7.1], "universal_anisotropy_index": 3.6, "bulk_over_shear_modulus": 2.27, "young_moduli_along_x_y_z_GPa": [11.7, 41.9, 7.4], "linear_compressibilities_along_x_y_z_per_TPa": [23.5, 9.61, 62.9], "longitudinal_sound_speed_km_per_s": 3.25, "transverse_sound_speed_km_per_s": 1.71, "mean_sound_speed_km_per_s": 1.92, "debye_temperature_K": 221, "minimum_lattice_thermal_conductivity_W_per_m_K": 0.56}, "structure": {"cell": {"a": 9.424, "b": 10.64, "c": 7.069, "beta": 102.88}, "sites": [["Rb", "4e", 0.1806, 0.1486, 0.4316], ["C", "4e", 0.1922, 0.5445, 0.4852], ["C", "4e", 0.1938, 0.6764, 0.4755], ["C", "4e", 0.3075, 0.7396, 0.0478], ["C", "4e", 0.4516, 0.7367, 0.6467], ["N", "4e", 0.0765, 0.7458, 0.3923], ["N", "4e", 0.1169, 0.6346, 0.9139], ["N", "4e", 0.192, 0.064, 0.9955], ["N", "4e", 0.2548, 0.6224, 0.0066], ["N", "4e", 0.4297, 0.2182, 0.7711]], "relaxed_in": "r²SCAN", "starting_structure": "a measured one from the Crystallography Open Database"}, "ground_state": {"method": "r²SCAN", "program": "dft", "energy_above_hull_meV_per_atom": 294, "magnetic_order": "none"}, "notes_on_the_results": {"notes": ["The crystal is so anisotropic that its polycrystal's moduli are only a rough guide."]}, "run_times": {"this_property": ["r²SCAN relaxation in a fixed cell for the elastic constants, 8 runs (40 atoms, 36 k-points): from 13 s (5 steps) to 46 s (8 steps) on 16 vCPUs, summing to 3.6 min.", "r²SCAN relaxation in a fixed cell for the elastic constants (40 atoms, 36 k-points, 8 steps): 2.2 min on 4 vCPUs (Intel Xeon 6975P-C).", "Together these used 66 vCPU-minutes."]}}